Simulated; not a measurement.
{"material": "amorphous Ge₂₀Sb₂₀Si₁₄Te₄₆", "family": "selector and phase-change alloys", "design": {"base": "Te", "second": "Sb", "second_percent": 20, "third": "Si", "third_percent": 14, "fourth": "Ge", "fourth_percent": 20}, "nominal_atomic_percent": {"Ge": 20.0, "Sb": 20.0, "Si": 14.0, "Te": 46.0}, "method": "One cell of this glass, which learned potentials quenched from the melt and DFT then relaxed. One cell's values scatter about the glass's. The melts were cooled under a load, which was chosen to bring six trial glasses near their measured densities. So fast a quench leaves more disorder than a real glass has, and the composition may really crystallise or unmix. The cells were relaxed in r²SCAN+rVV10 at one k-point, without spin, first by VASP and then more tightly by our DFT code, which moved this cell's atoms by up to 0.48 Å. The density, the neighbours, the spectrum and HSE06's levels are our DFT code's, of the cells as it left them. The moduli, the formation energy and any dielectric constant are VASP's, of the cells as VASP had left them. A cell counts as relaxed if no force is over 0.15 eV/Å. A learned potential proposes how the ions follow a strain or a field, and directions in which it slides are pinned. That can leave one cell's modulus a fifth too high. The moduli are Voigt's averages, an upper bound. Neighbours are counted within 0.4 Å of the sum of their covalent radii but not across four-membered rings, and their means are over the atoms. The mean bond length averages each kind of bond's median. The formation energy is from the elements' crystals and molecules, whose runs had their own cutoff and k-meshes, with no correction. The electrons' responses are plain r²SCAN's. The spectrum is our DFT code's, of independent electrons on a 2×2×2 mesh, with the empty bands raised by HSE06's shift. Tauc's line is fitted where α is 100,000 to 400,000 per cm. The index is at 1550 nm, from that spectrum alone. The index leaves out the defects' absorption, below the Tauc gap or under 0.25 eV in r²SCAN. From that cut up to the foot of the range of Tauc's fit, or to 0.2 eV above the cut if that is higher, ε₂ is capped by a curve of Tauc's form, (1 − cut/E)², which is scaled to meet the spectrum there, so that ε₂ falls to zero with no step. That shape is a choice. The cut, and the share of ε₂ that the cap keeps, are the whole glass's. A nearly gapless cell's index can be a fifth from the others'. In plain r²SCAN this cell's gap is 0.30 eV at Γ, but 0.25 eV on the spectrum's mesh, so a gap at Γ overstates its band gap.", "check_against_measurements": {"summary": "Against measurements on chalcogenide films and glasses, this method's mean error, and its root-mean-square error in a change, were: density 3% low and 4% (32 cases, and 1 with no value); Young's modulus 14% low and 20% (32 cases); index 7% high and 11% (18 cases); dielectric constant κ 4% high and 24% (8 cases, and 2 with no value); Tauc gap 22% low and 29% (27 cases). Over amorphous materials of all sorts, they were 1% high and 2% for 50 bond lengths, and 1% high and 13% for 53 coordination numbers. Between like materials the Tauc gap did no better than predicting no change. There were too few cases to judge dielectric constant κ. No formation energy or thermal conductivity was compared. The check didn't have the cap on the spectrum, or our DFT code's relaxation, spectra and levels, so the errors with those are untested.", "properties": {"density": {"bar": "met", "least_change_taken_as_resolved": "10%"}, "Young's modulus": {"bar": "missed, with an error in a change of 20%, against a bar of 13% and 44% for predicting no change", "least_change_taken_as_resolved": "22%"}, "refractive index": {"bar": "missed, with an error in a change of 11%, against a bar of 3.5% and 22% for predicting no change", "least_change_taken_as_resolved": "13%"}, "mean bond length": {"bar": "missed, with an error in a change of 2.7% among films, against a bar of 2% and 22% for predicting no change", "least_change_taken_as_resolved": "4%"}, "mean coordination number": {"bar": "missed, with an error in a change of 13% (15% among films), against a bar of 10% and 69% for predicting no change", "least_change_taken_as_resolved": "17%"}}, "failed": {"Tauc gap, between like materials": "an error in a change of 29%, against a bar of 9% and 24% for predicting no change"}}, "atoms_in_the_cell": {"Ge": 20, "Sb": 20, "Si": 14, "Te": 46}, "density_g_per_cm3": 5.272, "youngs_modulus_gpa": null, "mean_coordination": 2.92, "mean_bond_length_angstrom": 2.678, "formation_energy_ev_per_atom": 0.067, "refractive_index": 4.435, "tauc_gap_ev": 0.548, "bulk_modulus_gpa": null, "shear_modulus_gpa": null, "hse06_gap_between_levels_at_gamma_ev": 0.535, "failures": ["It gave no response to a field. As VASP had left it, its gap in r²SCAN is under 0.25 eV, which is too narrow for a finite field."], "structure_from_the_learned_potential": {"cubic_cell_side_angstrom": 14.656, "positions_angstrom": {"Ge": [[12.441, 6.236, 2.871], [11.135, 6.452, 13.581], [14.397, 0.973, 2.906], [7.503, 5.422, 0.77], [14.011, 11.524, 10.322], [9.336, 3.574, 9.277], [7.0, 5.139, 11.849], [13.203, 10.135, 14.098], [0.37, 13.66, 14.26], [10.633, 3.601, 6.916], [0.439, 3.124, 4.174], [9.631, 12.943, 10.656], [14.553, 3.61, 0.454], [9.951, 12.751, 6.487], [2.58, 2.45, 5.249], [8.51, 13.998, 12.667], [1.687, 14.326, 10.919], [8.809, 7.01, 2.201], [9.751, 10.628, 11.745], [12.202, 13.388, 7.447]], "Sb": [[4.647, 14.615, 13.568], [9.971, 0.612, 1.667], [2.715, 6.717, 11.111], [13.413, 9.948, 3.654], [9.495, 10.351, 5.309], [14.095, 2.705, 8.063], [6.535, 10.57, 8.17], [3.706, 9.46, 12.869], [3.183, 13.394, 3.095], [7.009, 6.97, 5.857], [5.204, 5.583, 3.892], [12.469, 3.627, 2.274], [8.446, 12.881, 2.428], [2.612, 9.474, 0.837], [0.317, 7.125, 3.233], [0.155, 8.011, 0.43], [12.604, 12.641, 4.334], [6.311, 10.614, 13.559], [6.583, 2.395, 6.134], [0.722, 13.179, 8.679]], "Si": [[2.414, 2.807, 11.493], [11.032, 7.388, 1.256], [9.114, 6.341, 4.494], [4.675, 5.66, 12.486], [2.069, 9.659, 8.902], [10.024, 3.02, 13.007], [11.352, 6.812, 4.944], [11.782, 9.045, 5.458], [14.34, 4.417, 6.11], [7.775, 2.908, 12.423], [6.164, 8.957, 4.407], [12.25, 5.427, 6.587], [4.147, 0.73, 4.505], [12.995, 9.003, 7.459]], "Te": [[0.272, 1.595, 12.071], [8.931, 14.492, 4.778], [3.829, 8.023, 4.248], [0.628, 9.893, 6.789], [11.638, 8.735, 12.122], [6.004, 11.286, 5.331], [4.256, 4.292, 6.266], [1.573, 4.682, 2.339], [12.199, 13.468, 1.674], [7.505, 5.55, 9.342], [2.092, 0.784, 1.451], [2.303, 12.565, 12.753], [14.322, 5.762, 13.486], [12.911, 12.448, 12.503], [11.391, 9.925, 1.583], [4.804, 7.225, 14.467], [2.183, 4.392, 9.573], [9.975, 4.057, 0.694], [4.014, 0.979, 10.671], [6.005, 12.825, 11.831], [3.246, 11.873, 8.868], [8.846, 8.999, 7.701], [6.047, 1.99, 3.396], [8.077, 12.993, 8.444], [12.183, 1.546, 6.194], [1.377, 6.189, 6.286], [5.643, 12.962, 1.37], [6.833, 1.752, 14.425], [11.202, 4.214, 11.144], [7.384, 9.22, 2.194], [11.907, 10.822, 8.87], [0.434, 13.862, 4.86], [0.596, 11.495, 1.257], [9.225, 3.798, 4.649], [3.935, 7.956, 8.857], [11.026, 0.782, 13.528], [3.429, 3.743, 13.583], [5.049, 0.027, 6.752], [7.406, 9.483, 11.097], [9.308, 11.765, 14.097], [8.338, 6.868, 13.323], [12.682, 6.814, 8.691], [0.5, 9.238, 10.835], [11.485, 14.537, 9.742], [7.783, 1.581, 10.296], [1.92, 1.434, 7.559]]}}, "structure_relaxed_by_dft": {"cubic_cell_side_angstrom": 14.732, "positions_angstrom": {"Ge": [[12.377, 6.335, 2.807], [11.009, 6.577, 13.713], [14.561, 1.071, 2.959], [7.402, 5.48, 0.868], [14.107, 11.487, 10.31], [9.173, 4.088, 9.173], [6.897, 5.232, 12.067], [13.211, 10.201, 14.037], [0.429, 13.719, 14.251], [10.63, 3.374, 6.963], [0.519, 3.139, 4.287], [9.769, 13.106, 10.545], [14.578, 3.567, 0.415], [10.077, 12.827, 6.388], [2.639, 2.452, 5.339], [8.626, 14.215, 12.559], [1.822, 14.247, 10.938], [8.705, 7.066, 2.32], [9.918, 10.814, 11.712], [12.352, 13.599, 7.302]], "Sb": [[4.766, 14.636, 13.652], [10.046, 0.702, 1.609], [2.713, 6.721, 11.356], [13.388, 9.995, 3.603], [9.564, 10.343, 5.367], [14.046, 2.563, 7.899], [6.685, 10.6, 8.304], [3.93, 9.373, 13.229], [2.947, 13.413, 3.194], [7.037, 6.984, 6.0], [5.169, 5.676, 4.075], [12.414, 3.757, 2.114], [8.512, 12.972, 2.24], [2.548, 9.486, 0.985], [0.183, 7.153, 3.138], [0.12, 8.012, 0.344], [12.683, 12.72, 4.257], [6.495, 10.764, 13.768], [6.648, 2.303, 6.117], [0.799, 13.124, 8.69]], "Si": [[2.48, 2.74, 11.594], [10.867, 7.51, 1.291], [9.108, 6.37, 4.584], [4.605, 5.599, 12.83], [2.127, 9.61, 9.041], [10.092, 3.118, 12.935], [11.369, 6.826, 4.955], [11.853, 9.055, 5.49], [14.34, 4.47, 6.108], [7.809, 2.993, 12.41], [6.148, 8.99, 4.605], [12.171, 5.324, 6.549], [4.061, 0.643, 4.577], [13.074, 8.981, 7.499]], "Te": [[0.338, 1.456, 11.966], [8.97, 14.526, 4.643], [3.791, 8.089, 4.579], [0.679, 9.881, 6.924], [11.644, 8.814, 12.178], [6.131, 11.343, 5.476], [4.338, 4.23, 6.397], [1.448, 4.688, 2.314], [12.297, 13.629, 1.652], [7.074, 5.826, 9.601], [2.211, 0.792, 1.501], [2.422, 12.573, 12.884], [14.595, 5.712, 13.502], [13.107, 12.63, 12.429], [11.37, 10.011, 1.567], [4.77, 7.095, 0.143], [2.174, 4.441, 9.791], [10.036, 4.193, 0.55], [4.071, 0.937, 10.705], [6.138, 12.836, 11.887], [3.292, 11.836, 8.945], [8.975, 9.026, 7.777], [5.939, 1.91, 3.41], [8.191, 13.081, 8.383], [12.466, 1.326, 5.85], [1.364, 6.153, 6.398], [5.734, 12.939, 1.302], [7.032, 1.646, 14.396], [11.211, 4.223, 10.998], [7.302, 9.274, 2.346], [11.982, 10.807, 8.894], [0.542, 13.973, 4.854], [0.656, 11.603, 1.252], [9.259, 3.829, 4.637], [4.052, 7.978, 9.144], [11.143, 0.931, 13.593], [3.465, 3.548, 13.767], [5.076, 14.709, 6.798], [7.615, 9.599, 11.21], [9.524, 12.098, 13.995], [8.247, 7.005, 13.533], [12.686, 6.744, 8.635], [0.534, 9.213, 10.971], [11.609, 14.692, 9.617], [7.832, 1.926, 10.136], [1.879, 1.468, 7.646]]}}, "structure_as_vasp_had_left_it": {"cubic_cell_side_angstrom": 14.737, "positions_angstrom": {"Ge": [[12.435, 6.307, 2.78], [11.098, 6.539, 13.669], [14.583, 1.101, 2.874], [7.468, 5.459, 0.807], [14.11, 11.511, 10.332], [9.34, 3.661, 9.317], [7.016, 5.204, 11.993], [13.291, 10.172, 14.024], [0.371, 13.727, 14.253], [10.634, 3.544, 6.832], [0.54, 3.135, 4.276], [9.68, 13.06, 10.64], [14.653, 3.566, 0.425], [10.037, 12.821, 6.448], [2.661, 2.456, 5.351], [8.574, 14.171, 12.676], [1.731, 14.344, 10.947], [8.77, 7.067, 2.252], [9.852, 10.763, 11.788], [12.293, 13.55, 7.433]], "Sb": [[4.697, 14.674, 13.664], [9.962, 0.69, 1.659], [2.732, 6.737, 11.277], [13.438, 10.029, 3.619], [9.54, 10.36, 5.361], [14.094, 2.698, 8.008], [6.636, 10.586, 8.282], [3.767, 9.516, 13.116], [2.93, 13.441, 3.189], [7.057, 6.972, 5.961], [5.213, 5.63, 4.029], [12.479, 3.703, 2.118], [8.414, 12.962, 2.308], [2.613, 9.558, 0.977], [0.217, 7.162, 3.168], [0.198, 8.016, 0.381], [12.645, 12.737, 4.312], [6.361, 10.754, 13.719], [6.696, 2.27, 6.138], [0.733, 13.184, 8.687]], "Si": [[2.473, 2.788, 11.597], [10.953, 7.491, 1.239], [9.139, 6.377, 4.533], [4.701, 5.671, 12.693], [2.114, 9.657, 9.005], [10.102, 3.035, 13.008], [11.397, 6.855, 4.904], [11.846, 9.081, 5.462], [14.414, 4.489, 6.107], [7.808, 2.95, 12.504], [6.178, 8.972, 4.537], [12.266, 5.402, 6.494], [4.074, 0.634, 4.602], [13.054, 9.02, 7.48]], "Te": [[0.28, 1.584, 11.998], [8.943, 14.535, 4.716], [3.826, 8.056, 4.482], [0.659, 9.884, 6.885], [11.651, 8.801, 12.14], [6.1, 11.317, 5.443], [4.387, 4.226, 6.393], [1.509, 4.712, 2.34], [12.238, 13.647, 1.722], [7.429, 5.648, 9.494], [2.251, 0.846, 1.494], [2.383, 12.624, 12.871], [14.596, 5.726, 13.533], [13.062, 12.619, 12.455], [11.455, 9.998, 1.531], [4.858, 7.234, 14.677], [2.197, 4.44, 9.731], [10.055, 4.185, 0.568], [4.047, 0.956, 10.731], [6.106, 12.903, 11.9], [3.25, 11.899, 8.942], [8.957, 9.028, 7.77], [5.957, 1.885, 3.427], [8.145, 13.068, 8.434], [12.319, 1.479, 6.082], [1.425, 6.176, 6.399], [5.622, 12.922, 1.352], [6.989, 1.662, 14.515], [11.394, 4.045, 11.148], [7.362, 9.277, 2.295], [11.967, 10.845, 8.909], [0.441, 14.041, 4.872], [0.616, 11.609, 1.248], [9.262, 3.835, 4.503], [4.039, 8.014, 9.06], [11.132, 0.855, 13.705], [3.538, 3.659, 13.71], [5.09, 14.707, 6.825], [7.52, 9.601, 11.214], [9.459, 12.0, 14.093], [8.338, 6.974, 13.477], [12.662, 6.777, 8.623], [0.515, 9.202, 10.924], [11.485, 14.69, 9.695], [7.618, 1.731, 10.322], [1.866, 1.472, 7.659]]}}, "notes_on_the_results": {"why_null": "Values of youngs_modulus_gpa, bulk_modulus_gpa and shear_modulus_gpa that aren't known to be sound are left out."}, "run_times": ["melt and quench on a learned NEP in LAMMPS, and an anneal on PET-MAD-S 1.6, 6 runs (100 atoms): 639 to 701 s each on 4 vCPUs (Intel Xeon).", "r²SCAN+rVV10 relaxation in our DFT code, 6 runs (100 atoms): 71 to 265 s each on 8 vCPUs (AMD EPYC, Intel Xeon).", "r²SCAN optical spectrum and HSE06 levels in our DFT code, 6 runs (100 atoms): 108 to 202 s each on 16 vCPUs (AMD EPYC, Intel Xeon)."]}